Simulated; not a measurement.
{"series": "Zn adatoms at steps of Re", "what_changes": "the step", "about": "These values are gathered from the members' own records, and the series may have further members that aren't given here. A pair of members is compared in the methods that have both. The methods disagree on it if two put it in opposite orders, each by more than any stated margin, and it's otherwise too close to tell if one is within that margin. Signs are counted likewise. A percentage is null where the mean size is within the margin. Agreement between methods doesn't show that they're right.", "quantities": [{"quantity": "barrier for hopping along the step's foot, in eV", "methods_and_checks": ["Plane-wave PAW in the DFT code. Sites and paths were searched on a learned potential that was corrected to each member's first method, and were converged in every semilocal one, while any hybrid's values are single points. The steps lie only four to six rows apart, and wider terraces weren't tried. That, the slab's thinness and its k-mesh can each move a small value by a large part of itself. A barrier for hopping is the highest saddle on the lowest route that was found from the adatom's lowest site to a copy of it, less that site's energy. Against 5 measured barriers along steps, r²SCAN+rVV10's median error is 35% (0.27 eV), and against 10 measured Ehrlich–Schwoebel barriers it is 0.15 eV (120% of their mean size), with 0.68 eV the worst. PBEsol's are 39% and 136%, and RPBE's 30% and 98%. Always guessing the median measured value would err by 18% and 0.05 eV (44%), so both miss our marks. It was noticed afterwards that one measured descent probably counts from a trap at the step's brink. Counted so, r²SCAN+rVV10's median error falls to 0.10 eV (85%), which still misses. Real steps have kinks, at which descent can be easier."], "members": [{"member": "a B step (with a triangular microfacet) of Re(0001)", "note": "Its own record lists a doubt.", "r²SCAN+rVV10": 0.414, "PBEsol": 0.389, "RPBE": 0.315}, {"member": "an A step (with a square microfacet) of Re(0001)", "r²SCAN+rVV10": 0.528, "PBEsol": 0.512, "RPBE": 0.414}], "agreement": {"margin": 0.02, "all methods": {"on_each_member's_sign": {"agree": 2, "disagree": 0}, "on_each_pair's_order": {"agree": 1, "disagree": 0}}, "PBEsol against r²SCAN+rVV10": {"on_each_member's_sign": {"agree": 2, "disagree": 0}, "on_each_pair's_order": {"agree": 1, "disagree": 0}, "mean_difference": -0.0205, "mean_absolute_difference_as_percent_of_the_mean_size": 4.4, "mean_absolute_difference_in_changes_between_members_as_percent_of_their_mean_size": 7.9}, "RPBE against r²SCAN+rVV10": {"on_each_member's_sign": {"agree": 2, "disagree": 0}, "on_each_pair's_order": {"agree": 1, "disagree": 0}, "mean_difference": -0.107, "mean_absolute_difference_as_percent_of_the_mean_size": 22.6, "mean_absolute_difference_in_changes_between_members_as_percent_of_their_mean_size": 13.2}}}, {"quantity": "Ehrlich–Schwoebel barrier, by a hop, in eV", "methods_and_checks": ["Plane-wave PAW in the DFT code. Sites and paths were searched on a learned potential that was corrected to each member's first method, and were converged in every semilocal one, while any hybrid's values are single points. The steps lie only four to six rows apart, and wider terraces weren't tried. That, the slab's thinness and its k-mesh can each move a small value by a large part of itself. An Ehrlich–Schwoebel barrier is the descent's saddle less that of the terrace's hop. Against 5 measured barriers along steps, r²SCAN+rVV10's median error is 35% (0.27 eV), and against 10 measured Ehrlich–Schwoebel barriers it is 0.15 eV (120% of their mean size), with 0.68 eV the worst. PBEsol's are 39% and 136%, and RPBE's 30% and 98%. Always guessing the median measured value would err by 18% and 0.05 eV (44%), so both miss our marks. It was noticed afterwards that one measured descent probably counts from a trap at the step's brink. Counted so, r²SCAN+rVV10's median error falls to 0.10 eV (85%), which still misses. Real steps have kinks, at which descent can be easier."], "members": [{"member": "a B step (with a triangular microfacet) of Re(0001)", "note": "Its own record lists a doubt.", "r²SCAN+rVV10": 0.221, "PBEsol": 0.225, "RPBE": 0.116}, {"member": "an A step (with a square microfacet) of Re(0001)", "r²SCAN+rVV10": 0.167, "PBEsol": 0.154, "RPBE": 0.048}], "agreement": {"margin": 0.02, "all methods": {"on_each_member's_sign": {"agree": 2, "disagree": 0}, "on_each_pair's_order": {"agree": 1, "disagree": 0}}, "PBEsol against r²SCAN+rVV10": {"on_each_member's_sign": {"agree": 2, "disagree": 0}, "on_each_pair's_order": {"agree": 1, "disagree": 0}, "mean_difference": -0.0045, "mean_absolute_difference_as_percent_of_the_mean_size": 4.4, "mean_absolute_difference_in_changes_between_members_as_percent_of_their_mean_size": 31.5}, "RPBE against r²SCAN+rVV10": {"on_each_member's_sign": {"agree": 2, "disagree": 0}, "on_each_pair's_order": {"agree": 1, "disagree": 0}, "mean_difference": -0.112, "mean_absolute_difference_as_percent_of_the_mean_size": 57.7, "mean_absolute_difference_in_changes_between_members_as_percent_of_their_mean_size": 25.9}}}, {"quantity": "energy at the step's foot, from the terrace, in eV", "methods_and_checks": ["Plane-wave PAW in the DFT code. Sites and paths were searched on a learned potential that was corrected to each member's first method, and were converged in every semilocal one, while any hybrid's values are single points. The steps lie only four to six rows apart, and wider terraces weren't tried. That, the slab's thinness and its k-mesh can each move a small value by a large part of itself. It is negative where the step's foot binds the adatom more strongly than the terrace does. It wasn't checked against measurements."], "members": [{"member": "a B step (with a triangular microfacet) of Re(0001)", "note": "Its own record lists a doubt.", "r²SCAN+rVV10": -0.402, "PBEsol": -0.416, "RPBE": -0.243}, {"member": "an A step (with a square microfacet) of Re(0001)", "r²SCAN+rVV10": -0.742, "PBEsol": -0.739, "RPBE": -0.549}], "agreement": {"margin": 0.02, "all methods": {"on_each_member's_sign": {"agree": 2, "disagree": 0}, "on_each_pair's_order": {"agree": 1, "disagree": 0}}, "PBEsol against r²SCAN+rVV10": {"on_each_member's_sign": {"agree": 2, "disagree": 0}, "on_each_pair's_order": {"agree": 1, "disagree": 0}, "mean_difference": -0.0055, "mean_absolute_difference_as_percent_of_the_mean_size": 1.5, "mean_absolute_difference_in_changes_between_members_as_percent_of_their_mean_size": 5.0}, "RPBE against r²SCAN+rVV10": {"on_each_member's_sign": {"agree": 2, "disagree": 0}, "on_each_pair's_order": {"agree": 1, "disagree": 0}, "mean_difference": 0.176, "mean_absolute_difference_as_percent_of_the_mean_size": 30.8, "mean_absolute_difference_in_changes_between_members_as_percent_of_their_mean_size": 10.0}}}, {"quantity": "adsorption energy at the step's foot, in eV", "methods_and_checks": ["Plane-wave PAW in the DFT code. Sites and paths were searched on a learned potential that was corrected to each member's first method, and were converged in every semilocal one, while any hybrid's values are single points. The steps lie only four to six rows apart, and wider terraces weren't tried. That, the slab's thinness and its k-mesh can each move a small value by a large part of itself. An adsorption energy is from the clean slab and the free atom, and is negative where the atom binds. Against 26 measured adsorption energies of metal atoms, nearly all on metals, r²SCAN+rVV10's median error is 26% (0.53 eV; always guessing the measured median gives 15%), and it binds too strongly in 21. That misses our mark of 10%."], "members": [{"member": "a B step (with a triangular microfacet) of Re(0001)", "note": "Its own record lists a doubt.", "r²SCAN+rVV10": -2.247, "PBEsol": -2.168, "RPBE": -1.292}, {"member": "an A step (with a square microfacet) of Re(0001)", "r²SCAN+rVV10": -2.588, "PBEsol": -2.483, "RPBE": -1.598}], "agreement": {"margin": 0.02, "all methods": {"on_each_member's_sign": {"agree": 2, "disagree": 0}, "on_each_pair's_order": {"agree": 1, "disagree": 0}}, "PBEsol against r²SCAN+rVV10": {"on_each_member's_sign": {"agree": 2, "disagree": 0}, "on_each_pair's_order": {"agree": 1, "disagree": 0}, "mean_difference": 0.092, "mean_absolute_difference_as_percent_of_the_mean_size": 3.8, "mean_absolute_difference_in_changes_between_members_as_percent_of_their_mean_size": 7.6}, "RPBE against r²SCAN+rVV10": {"on_each_member's_sign": {"agree": 2, "disagree": 0}, "on_each_pair's_order": {"agree": 1, "disagree": 0}, "mean_difference": 0.972, "mean_absolute_difference_as_percent_of_the_mean_size": 40.2, "mean_absolute_difference_in_changes_between_members_as_percent_of_their_mean_size": 10.3}}}]}